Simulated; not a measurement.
{"title": "Ligand exchange on a hydrogen-ended face, on Si(100)-(2×1), with one H on each dimer atom: Si₂H₆ binds at Si–H and loses SiH₃ as SiH₄", "sort": "ligand exchange on a hydrogen-ended face", "process": "Steps of this sort occur in a precursor's half-cycle of atomic layer deposition. These molecules and this surface are one of many combinations that were calculated for comparison, and need not be a working process.", "equation": "Si–H* + Si₂H₆ → Si–SiH₃* + SiH₄", "notation": "A star marks what is bound to the surface. SiH₃ is silyl.", "surface": "Si(100)-(2×1), with one H on each dimer atom", "molecules": ["Si₂H₆, disilane", "SiH₄, silane"], "series": [{"series": "on several surfaces: Si₂H₆ binds at X–H and loses SiH₃ as SiH₄", "what_changes": "the surface", "here": "Si(100)-(2×1), with one H on each dimer atom"}, {"series": "on Si(100)-(2×1), with one H on each dimer atom: SiH₃L binds at Si–H and loses L as HL", "what_changes": "the ligand L", "here": "SiH₃"}, {"series": "on Si(100)-(2×1), with one H on each dimer atom: a precursor of Si binds at Si–H and loses SiH₃ as SiH₄", "what_changes": "the rest of the precursor", "here": "Si₂H₆"}], "method": {"slab": "The slab was cut from the bulk crystal, with 7 atomic layers and an H-capped back. The lowest 2 layers and their H are held. The cell has r²SCAN+rVV10's own lattice constants. This is the flat monohydride, whereas a wafer that was last cleaned in HF is rougher and richer in H. For this record DFT relaxed all but the 32 held atoms of the slab's 80 (Si₅₆H₂₄), in a periodic cell of 10.87 by 10.87 Å at 90° (1.18 nm²) that is 27.5 Å high. Any DFT that went into making the slab beforehand, as for its lattice constants, was done in our DFT code, another plane-wave PAW code.", "dft": "Plane-wave PAW DFT in VASP 6.6.1, with a cutoff of 500 eV, a 2×2 mesh of k-points shifted from Γ by 0.5 and 0.5 of a step, Gaussian smearing of 0.01 eV and a dipole correction. Each gas is one molecule in a box, at the same cutoff. The PAW datasets are VASP's H_GW and Si, whose projectors are applied in real space on slabs. Structures were converged on r²SCAN+rVV10's own forces, to 0.03 eV/Å unless a doubt says otherwise, by our optimiser, in which a learned potential only chooses the next point. Each energy is then a single point from a fresh start, with its total moment held at a whole number. Where a closed shell on a slab had orbitals that polarise easily, or a narrow gap, a start with opposed moments was tried too, and a triplet if that won, if the gap was narrow or, in r²SCAN+rVV10, if one atom had filled and empty levels close together. A molecule with a small gap was tried at other total moments. Other methods began from r²SCAN+rVV10's moments, and on a slab kept an open shell's total. The lowest state is given, and that search can miss a lower one. The values in HSE06-D3(BJ), rev-vdW-DF2 and RPBE are such single points on r²SCAN+rVV10's structures, and not those methods' own minima or saddles. RPBE has no dispersion term, so can put a state that dispersion binds, as it does a large adsorbed molecule, far too high. Short launches in RPBE start each run, seed its spins, and print the charges of r²SCAN+rVV10's orbitals, which they then hold still. Their energies and forces, of which VASP can warn, aren't used.", "search": "Paths were searched with the potential PET-MAD (PET-MAD-S 1.6, learned from r²SCAN without spin), with D3(BJ) added. From 1 choice of reacting atoms it relaxed 215 poses with the bonds half made, tried to climb from 33 of them to saddles, and drove the bonds from 20 other starts, and found 35 paths, repeats included. A second learned potential made 150 further searches for saddles and relaxed 200 poses of the adsorbed gas. 5 of the lowest paths were then tried in DFT. The record gives one that runs downhill from the gas if there is one, and otherwise the lowest, preferring those without side reactions. Each saddle has a negative curvature in DFT, and was followed down on both sides. A lower path, or another reaction altogether, may exist. Any barrier between the gas and the path's start wasn't searched for in DFT.", "clusters": "A value “on a cluster” is the slab's in HSE06-D3(BJ), plus the named method's less HSE06-D3(BJ)'s on H16Si6, which is cut from each structure around the reacting atoms, with H on its 8 cut bonds. A gas is its own cluster. Those runs are PySCF's, all-electron and scalar-relativistic (X2C), with density fitting and no counterpoise correction. The functionals are in x2c-TZVPPall with added diffuse functions, and the VV10 and rVV10 terms are evaluated on densities that were converged without them. CCSD(T) is on restricted Hartree–Fock orbitals in x2c-TZVPPall, with a frozen core, and without the empty natural orbitals that MP2 and HSE06 hardly fill. MP2 adds those orbitals and the step to x2c-QZVPPall with diffuse functions, without extrapolating. Whatever the cluster leaves out, such as most of a molecule's binding by dispersion, stays the hybrid's. As a test of the cut, the change from r²SCAN+rVV10 to HSE06-D3(BJ) in the barrier differs by 0.01 eV between cluster and slab, or 0% of that value. In six other cases, ωB97M-V's values on a cluster lay a mean 0.07 eV (6%) from its values on the whole slab in our DFT code, mostly binding more, and 0.19 eV (25%) for one adsorption.", "zero_point_terms": "They are harmonic, from the vibrations of 14 atoms at and around the reacting bonds, with all the others held. Each is for r²SCAN+rVV10's own states, and needn't suit a method whose value is between others. DFT's are from central differences of 0.03 Å, which soften the turning of an X–H, so that a free H₂'s or HF's reads up to about 200i cm⁻¹. "}, "known_errors": ["This sort of step hasn't been checked against measurements. Where 17 of our saddles' energies from the gas were set against experiments, mostly for small molecules on silicon and metals, r²SCAN+rVV10 was off by 0.38 eV on average (70% of their mean size), and too low in 16. On the same structures the error was 0.30 eV (55%) in rev-vdW-DF2, 0.28 eV (51%) in RPBE. These checks, and any counts of repeated searches, are from calculations in our DFT code, another code. On our DFT code's structures for 81 cases, VASP's barriers and energies differed from that code's by a mean 0.016 eV in r²SCAN+rVV10 (1.4% of their mean size), by 0.009 eV or less in HSE06-D3(BJ) and RPBE (under 1%), and by 0.031 eV in rev-vdW-DF2 (3%). In the 38 quickest of 64 cases that were repeated whole, r²SCAN+rVV10's values differed by a median 0.013 eV (1%). But three of those searches ended with another path or site, and had values up to fourfold, or 1.5 eV, apart.", "In 97 random steps of this kind, searched with one potential, a second search with twice the tries found a path more than 0.1 eV lower, or one with no barrier, in 16, where barriers averaged 0.9 eV. Three slower ones hadn't ended, and neither search can find a mechanism that wasn't among its routes.", "In our DFT code, a finer k-mesh moved barriers and reaction energies by under 0.01 eV on average (under 1%), and by 0.17 eV at most.", "Energies are electronic ones, extrapolated to no smearing, with no zero-point, thermal or entropy terms and no spin–orbit coupling. They hold for this slab and coverage, and the slab's size wasn't varied for this case."], "reacting_bonds": {"site_and_mechanism": "at a SiH bonded to three Si, with that group's own hydrogen", "bonds_to_form": ["H79–Si85", "Si81–Si55"], "bonds_to_break": ["Si55–H79", "Si81–Si85"]}, "outcome": "One saddle was found on the path.", "values": [{"quantity": "barrier", "definition": "The energy of the saddle less that of the path's start.", "eV": {"r²SCAN+rVV10": 2.19, "CCSD(T) on a cluster": 2.64, "HSE06-D3(BJ)": 2.25, "rev-vdW-DF2": 2.12, "RPBE": 2.0, "ωB97M-V on a cluster": 2.6}, "agreement": "The slab's 3 methods with dispersion span 0.13 eV, or 6% of r²SCAN+rVV10's value.", "zero_point_term_to_add_eV": {"r²SCAN+rVV10": -0.07}}, {"quantity": "saddle's energy from the gas", "definition": "The energy of the saddle less that of the reactants apart. It's negative where the saddle lies below the gas's level.", "eV": {"r²SCAN+rVV10": 1.84, "CCSD(T) on a cluster": 2.15, "HSE06-D3(BJ)": 1.71, "rev-vdW-DF2": 1.72, "RPBE": 2.39, "ωB97M-V on a cluster": 2.09}, "agreement": "The slab's 3 methods with dispersion agree on the sign, and span 0.13 eV, or 7% of r²SCAN+rVV10's value. RPBE, without dispersion, has the same sign as r²SCAN+rVV10.", "zero_point_term_to_add_eV": {"r²SCAN+rVV10": -0.03}}, {"quantity": "reverse barrier", "definition": "The energy of the saddle less that of the path's end.", "eV": {"r²SCAN+rVV10": 2.3, "CCSD(T) on a cluster": 2.73, "HSE06-D3(BJ)": 2.33, "rev-vdW-DF2": 2.23, "RPBE": 2.31, "ωB97M-V on a cluster": 2.67}, "agreement": "The slab's 3 methods with dispersion span 0.10 eV, or 4% of r²SCAN+rVV10's value.", "zero_point_term_to_add_eV": {"r²SCAN+rVV10": -0.05}}, {"quantity": "largest rise", "definition": "Each method's own largest rise from one state to a later one, between the reactants and the products, among the states that it calculated. In r²SCAN+rVV10 it's from the path's start to the saddle.", "eV": {"r²SCAN+rVV10": 2.19, "CCSD(T) on a cluster": 2.64, "HSE06-D3(BJ)": 2.25, "rev-vdW-DF2": 2.12, "RPBE": 2.39, "ωB97M-V on a cluster": 2.6}, "agreement": "The slab's 3 methods with dispersion span 0.13 eV, or 6% of r²SCAN+rVV10's value.", "zero_point_term_to_add_eV": {"r²SCAN+rVV10": -0.07}}, {"quantity": "adsorption energy", "definition": "The energy of the path's start less that of the reactants apart. It's negative where the gas binds, before it reacts. Only places near the reacting sites were searched.", "eV": {"r²SCAN+rVV10": -0.36, "CCSD(T) on a cluster": -0.49, "HSE06-D3(BJ)": -0.54, "rev-vdW-DF2": -0.4, "RPBE": 0.4, "ωB97M-V on a cluster": -0.51}, "agreement": "The slab's 3 methods with dispersion agree on the sign, and span 0.18 eV, or 50% of r²SCAN+rVV10's value. RPBE, without dispersion, has the opposite sign to r²SCAN+rVV10.", "zero_point_term_to_add_eV": {"r²SCAN+rVV10": 0.04}}, {"quantity": "reaction energy", "definition": "The energy of the products apart less that of the reactants apart. It's negative where the step releases energy. The surface after was relaxed from this path's end, and may not be in its lowest form.", "eV": {"r²SCAN+rVV10": -0.3, "CCSD(T) on a cluster": -0.4, "HSE06-D3(BJ)": -0.39, "rev-vdW-DF2": -0.34, "RPBE": -0.11, "ωB97M-V on a cluster": -0.38}, "agreement": "The slab's 3 methods with dispersion agree on the sign, and span 0.09 eV, or 30% of r²SCAN+rVV10's value. RPBE, without dispersion, has the same sign as r²SCAN+rVV10.", "zero_point_term_to_add_eV": {"r²SCAN+rVV10": -0.01}}, {"quantity": "reaction energy before anything leaves", "definition": "The energy of the path's end less that of the reactants apart.", "eV": {"r²SCAN+rVV10": -0.46, "CCSD(T) on a cluster": -0.58, "HSE06-D3(BJ)": -0.62, "rev-vdW-DF2": -0.51, "RPBE": 0.08, "ωB97M-V on a cluster": -0.58}, "agreement": "The slab's 3 methods with dispersion agree on the sign, and span 0.16 eV, or 35% of r²SCAN+rVV10's value. RPBE, without dispersion, has the opposite sign to r²SCAN+rVV10.", "zero_point_term_to_add_eV": {"r²SCAN+rVV10": 0.03}}, {"quantity": "desorption energy of what leaves", "definition": "The energy of the products apart less that of the path's end. It includes the surface's relaxation afterwards, and no barrier to it was searched for.", "eV": {"r²SCAN+rVV10": 0.16, "CCSD(T) on a cluster": 0.19, "HSE06-D3(BJ)": 0.23, "rev-vdW-DF2": 0.17, "RPBE": -0.19, "ωB97M-V on a cluster": 0.21}, "agreement": "The slab's 3 methods with dispersion agree on the sign, and span 0.07 eV, or 44% of r²SCAN+rVV10's value. RPBE, without dispersion, has the opposite sign to r²SCAN+rVV10.", "zero_point_term_to_add_eV": {"r²SCAN+rVV10": -0.04}}], "rate_constants": {"about": "log₁₀ of rates in s⁻¹ over one saddle at one site, by harmonic transition-state theory. Each takes its method's energies, and r²SCAN+rVV10's quantum vibrations of the atoms that the zero-point terms cover, with those under 50 cm⁻¹ raised to that. The spread is that of the methods with dispersion. It isn't the whole error, since tunnelling, other paths, anharmonic motion and the other atoms' entropy are left out. None is given where a barrier is too low for the theory, or from a molecule that the method binds by under 3kT. They haven't been checked against measurements, and aren't rates of growth or etching.", "tables": [{"of": "From the gas over the saddle. It's for a free site and an ideal gas at 1 Torr, and holds while adsorbed molecules mostly desorb again. None is given where they would mostly fill the site.", "rates": [{"celsius": 100, "log10_per_second": {"r²SCAN+rVV10": -23.0, "CCSD(T) on a cluster": -27.2, "HSE06-D3(BJ)": -21.3, "rev-vdW-DF2": -21.4, "RPBE": -30.5, "ωB97M-V on a cluster": -26.4}, "spread_in_decades": 5.9}, {"celsius": 200, "log10_per_second": {"r²SCAN+rVV10": -17.7, "CCSD(T) on a cluster": -21.0, "HSE06-D3(BJ)": -16.3, "rev-vdW-DF2": -16.5, "RPBE": -23.6, "ωB97M-V on a cluster": -20.4}, "spread_in_decades": 4.7}, {"celsius": 300, "log10_per_second": {"r²SCAN+rVV10": -14.2, "CCSD(T) on a cluster": -16.9, "HSE06-D3(BJ)": -13.1, "rev-vdW-DF2": -13.2, "RPBE": -19.1, "ωB97M-V on a cluster": -16.4}, "spread_in_decades": 3.8}, {"celsius": 400, "log10_per_second": {"r²SCAN+rVV10": -11.8, "CCSD(T) on a cluster": -14.1, "HSE06-D3(BJ)": -10.8, "rev-vdW-DF2": -10.9, "RPBE": -15.9, "ωB97M-V on a cluster": -13.7}, "spread_in_decades": 3.3}]}, {"of": "From the path's start over the saddle. The molecule can desorb instead, so this doesn't rank gases by how readily they react.", "rates": [{"celsius": 100, "log10_per_second": {"r²SCAN+rVV10": -16.3, "CCSD(T) on a cluster": -22.3, "HSE06-D3(BJ)": -17.1, "rev-vdW-DF2": -15.3, "RPBE": null, "ωB97M-V on a cluster": -21.7}, "spread_in_decades": 7.0}, {"celsius": 200, "log10_per_second": {"r²SCAN+rVV10": -10.2, "CCSD(T) on a cluster": -14.9, "HSE06-D3(BJ)": -10.8, "rev-vdW-DF2": -9.4, "RPBE": null, "ωB97M-V on a cluster": -14.5}, "spread_in_decades": 5.5}, {"celsius": 300, "log10_per_second": {"r²SCAN+rVV10": -6.2, "CCSD(T) on a cluster": -10.2, "HSE06-D3(BJ)": -6.7, "rev-vdW-DF2": -5.6, "RPBE": null, "ωB97M-V on a cluster": -9.8}, "spread_in_decades": 4.6}, {"celsius": 400, "log10_per_second": {"r²SCAN+rVV10": -3.4, "CCSD(T) on a cluster": -6.8, "HSE06-D3(BJ)": -3.9, "rev-vdW-DF2": -2.9, "RPBE": null, "ωB97M-V on a cluster": -6.5}, "spread_in_decades": 3.9}]}, {"of": "Backwards from the path's end over the saddle. The molecule can desorb instead, so this doesn't rank gases by how readily they react.", "rates": [{"celsius": 100, "log10_per_second": {"r²SCAN+rVV10": -19.0, "CCSD(T) on a cluster": -24.9, "HSE06-D3(BJ)": -19.5, "rev-vdW-DF2": -18.2, "RPBE": null, "ωB97M-V on a cluster": -24.1}, "spread_in_decades": 6.7}, {"celsius": 200, "log10_per_second": {"r²SCAN+rVV10": -12.7, "CCSD(T) on a cluster": -17.3, "HSE06-D3(BJ)": -13.1, "rev-vdW-DF2": -12.0, "RPBE": null, "ωB97M-V on a cluster": -16.7}, "spread_in_decades": 5.3}, {"celsius": 300, "log10_per_second": {"r²SCAN+rVV10": null, "CCSD(T) on a cluster": null, "HSE06-D3(BJ)": -8.9, "rev-vdW-DF2": null, "RPBE": null, "ωB97M-V on a cluster": -11.9}}, {"celsius": 400, "log10_per_second": {"r²SCAN+rVV10": null, "CCSD(T) on a cluster": null, "HSE06-D3(BJ)": -5.9, "rev-vdW-DF2": null, "RPBE": null, "ωB97M-V on a cluster": null}}]}]}, "notes": ["A separate search over sites and conformers found no product of this equation alone that lies more than 0.05 eV below this path's.", "HSE06-D3(BJ)'s exact exchange is on VASP's coarser grid (PRECFOCK = Fast). "], "states": {"about": "All of these are r²SCAN+rVV10's, unless a key names another method. An atom's number is its place in the cell, and a bonded neighbour is any atom within about 1.3 times the sum of the covalent radii, which at a saddle can be a mere contact. Energies count from the surface before the step, with any arriving gas far away. An imaginary wavenumber is from DFT's curvature along a direction that the optimiser's model gave, so its size is roughly a lower limit. Stiff vibrations are the harmonic ones above 1300 cm⁻¹, of the atoms around the reacting bonds alone. A slab's gap and edges are those of the whole thin slab at its k-points, surface states and underside included, so they aren't the material's own. Those points omit Γ, so they can overstate even the slab's gap, and serve only to compare states. Where a molecule has no bound empty level, its LUMO is a state of its box. The dipole is the whole cell's, and is positive where its positive end is on top. Bader's charges are left out where their basins were doubtful, and on a slab with covalent bonds between like atoms, where their signs can mislead. Hirshfeld's are on another scale, and are usually several times smaller. ", "in_order": [{"state": "the surface before the step", "is": "a minimum", "lengths_Å": {"Si55–H79": 1.49}, "stiff_vibrations_per_cm": [2153, 2159], "bonded_neighbours_Å": {"Si55": "H79 1.49, Si47 2.35, Si42 2.36, Si54 2.41", "H79": "Si55 1.49"}, "hirshfeld_charges_e": {"Si55": 0.07, "H79": -0.07}, "gap_eV": {"r²SCAN+rVV10": 1.69, "HSE06-D3(BJ)": 2.12}, "band_edges_from_the_vacuum_eV": {"r²SCAN+rVV10": {"highest_filled": -5.25, "lowest_empty": -3.56}, "HSE06-D3(BJ)": {"highest_filled": -5.5, "lowest_empty": -3.38}}, "dipole_e_Å": 0.04}, {"state": "the arriving gas", "is": "a molecule of Si₂H₆", "lengths_Å": {"Si81–Si85": 2.33}, "stiff_vibrations_per_cm": [2206, 2213, 2216, 2217, 2226, 2227], "bonded_neighbours_Å": {"Si81": "H84 1.48, H83 1.48, H82 1.48, Si85 2.33", "Si85": "H86 1.48, H88 1.48, H87 1.48, Si81 2.33"}, "hirshfeld_charges_e": {"Si81": 0.22, "Si85": 0.22}, "homo_lumo_gap_eV": {"r²SCAN+rVV10": 7.19, "HSE06-D3(BJ)": 7.49}}, {"state": "the path's start", "is": "a minimum", "energy_eV": -0.36, "lengths_Å": {"H79–Si85": 2.82, "Si81–Si55": 3.99, "Si55–H79": 1.49, "Si81–Si85": 2.35}, "stiff_vibrations_per_cm": [2146, 2157, 2180, 2190, 2200, 2207, 2209, 2215], "bonded_neighbours_Å": {"Si55": "H79 1.49, Si47 2.35, Si42 2.35, Si54 2.40", "H79": "Si55 1.49", "Si81": "H82 1.49, H84 1.49, H83 1.49, Si85 2.35", "Si85": "H86 1.49, H88 1.49, H87 1.49, Si81 2.35"}, "hirshfeld_charges_e": {"Si55": 0.08, "H79": -0.07, "Si81": 0.2, "Si85": 0.2}, "gap_eV": {"r²SCAN+rVV10": 1.69, "HSE06-D3(BJ)": 2.12}, "dipole_e_Å": 0.03}, {"state": "the saddle", "is": "a saddle", "energy_eV": 1.84, "lengths_Å": {"H79–Si85": 1.84, "Si81–Si55": 2.46, "Si55–H79": 1.86, "Si81–Si85": 2.48}, "angles_deg": {"Si55–H79–Si85": 168, "Si81–Si85–H79": 47, "H79–Si55–Si81": 47, "Si85–Si81–Si55": 96}, "imaginary_wavenumber_per_cm": 726, "stiff_vibrations_per_cm": [1990, 2067, 2085, 2156, 2157, 2210, 2234], "bonded_neighbours_Å": {"Si55": "H79 1.86, Si42 2.35, Si47 2.38, Si54 2.41, Si81 2.46", "H79": "Si81 1.82, Si85 1.84, Si55 1.86", "Si81": "H83 1.51, H84 1.51, H82 1.51, H79 1.82, Si55 2.46, Si85 2.48", "Si85": "H87 1.48, H86 1.48, H88 1.49, H79 1.84, Si81 2.48"}, "hirshfeld_charges_e": {"Si55": 0.04, "H79": -0.05, "Si81": 0.16, "Si85": 0.24}, "gap_eV": {"r²SCAN+rVV10": 1.69, "HSE06-D3(BJ)": 2.12}, "dipole_e_Å": 0.01}, {"state": "the path's end", "is": "a minimum", "energy_eV": -0.46, "lengths_Å": {"H79–Si85": 1.48, "Si81–Si55": 2.34, "Si55–H79": 3.3, "Si81–Si85": 4.07}, "stiff_vibrations_per_cm": [2158, 2186, 2202, 2210, 2217, 2230, 2238, 2243], "bonded_neighbours_Å": {"Si55": "Si81 2.34, Si47 2.36, Si42 2.36, Si54 2.41", "H79": "Si85 1.48", "Si81": "H82 1.49, H83 1.49, H84 1.49, Si55 2.34", "Si85": "H86 1.48, H87 1.48, H88 1.48, H79 1.48"}, "hirshfeld_charges_e": {"Si55": 0.01, "H79": -0.08, "Si81": 0.2, "Si85": 0.28}, "gap_eV": {"r²SCAN+rVV10": 1.7, "HSE06-D3(BJ)": 2.12}, "dipole_e_Å": 0.06}, {"state": "the surface after the step", "is": "a minimum", "lengths_Å": {"Si81–Si55": 2.33}, "stiff_vibrations_per_cm": [2150, 2194, 2207, 2209], "bonded_neighbours_Å": {"Si55": "Si81 2.33, Si47 2.36, Si42 2.36, Si54 2.41", "Si81": "H83 1.49, H82 1.49, H84 1.49, Si55 2.33"}, "hirshfeld_charges_e": {"Si55": 0.01, "Si81": 0.2}, "gap_eV": {"r²SCAN+rVV10": 1.7, "HSE06-D3(BJ)": 2.13}, "band_edges_from_the_vacuum_eV": {"r²SCAN+rVV10": {"highest_filled": -5.27, "lowest_empty": -3.57}, "HSE06-D3(BJ)": {"highest_filled": -5.51, "lowest_empty": -3.38}}, "dipole_e_Å": 0.03}, {"state": "the leaving gas", "is": "a molecule of SiH₄", "lengths_Å": {"H79–Si85": 1.48}, "stiff_vibrations_per_cm": [2232, 2242, 2243, 2243], "bonded_neighbours_Å": {"H79": "Si85 1.48", "Si85": "H88 1.48, H79 1.48, H86 1.48, H87 1.48"}, "hirshfeld_charges_e": {"H79": -0.07, "Si85": 0.29}, "homo_lumo_gap_eV": {"r²SCAN+rVV10": 8.75, "HSE06-D3(BJ)": 9.0}}]}, "structures": {"about": "Positions in Å of the reacting groups and the atoms that hold them, with the vacuum along +z. The slab is periodic in its plane, so two bonded atoms may be printed a cell apart. The minima and saddles are r²SCAN+rVV10's.", "the path's start": "Si42 6.87 9.43 13.73; Si47 9.59 12.15 13.73; Si54 10.39 8.64 14.92; Si55 8.69 10.34 14.92; H79 8.35 10.67 16.34; Si81 7.60 13.05 17.63; H82 8.82 12.56 18.33; H83 7.98 13.42 16.24; H84 7.11 14.27 18.32; Si85 5.94 11.39 17.61; H86 6.41 10.16 18.31; H87 5.58 11.02 16.21; H88 4.70 11.87 18.29", "the saddle": "Si42 6.86 9.44 13.71; Si47 9.59 12.14 13.70; Si54 10.38 8.67 14.94; Si55 8.65 10.34 14.94; H79 8.11 9.90 16.66; Si81 8.14 11.69 16.93; H82 9.57 11.34 17.29; H83 6.71 11.52 16.52; H84 8.20 13.19 17.11; Si85 7.76 9.78 18.46; H86 8.93 8.89 18.65; H87 6.50 9.02 18.30; H88 7.63 10.59 19.71", "the path's end": "Si42 6.87 9.44 13.73; Si47 9.59 12.14 13.70; Si54 10.36 8.67 14.94; Si55 8.66 10.38 14.95; H79 8.24 8.15 17.35; Si81 8.06 11.20 17.06; H82 9.17 11.02 18.03; H83 6.85 10.53 17.60; H84 7.78 12.65 16.93; Si85 8.20 7.46 18.66; H86 9.38 6.57 18.77; H87 6.96 6.65 18.74; H88 8.22 8.47 19.74"}, "run_times": ["search for the step's paths with the learned potential PET-MAD and D3(BJ) (88 atoms): 2,716 s on 16 vCPUs (AMD EPYC).", "first guesses at the step's saddles with the learned potential PET-MAD and D3(BJ) (88 atoms): 272 s on 16 vCPUs (AMD EPYC).", "searches for saddles and their ends with a learned potential, and not DFT, 3 runs (88 atoms): 16 to 38 s each on one shared H100.", "relaxations with a learned potential, and not DFT, 2 runs (83 to 88 atoms): 7 to 20 s each on one shared H100.", "checks of the proposed structures with the learned potential PET-MAD and D3(BJ), 2 runs (88 atoms): 41 to 127 s each on 8 vCPUs (AMD EPYC).", "search for the lowest product with the learned potential PET-MAD and D3(BJ) (88 atoms): 144 s on 16 vCPUs (AMD EPYC).", "single points of a molecule or a capped cluster in HSE06-D3(BJ), ωB97M-V, r²SCAN+rVV10, in a triple-zeta basis, in PySCF, 7 runs (5 to 22 atoms): 18 to 171 s each on 8 vCPUs (AMD EPYC).", "CCSD(T) of a molecule or a capped cluster in a triple-zeta basis, with MP2 in a quadruple-zeta one, in PySCF, 7 runs (5 to 22 atoms): 10 to 518 s each on 8 vCPUs (AMD EPYC, Intel Xeon)."]}